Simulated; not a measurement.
{"formula": "SiS2", "space_group": "I-42d", "property": "point defect", "of": {"defect": "P on S's site"}, "method": {"name": "r²SCAN supercell at one k-point, searched from several starting structures in PBEsol, corrected for its size, and set against HSE06's band edges", "program": "VASP 6.6.1, with our DFT code for the band edges and the permittivity, and pydefect 0.10.1 for the correction", "known_error": "Twenty-four acceptors' levels were 0.26 eV from measured ones on average, and mostly too deep; formation energies were 0.5 eV off for Schottky and Frenkel pairs, nearly all in halides, and a like calculation of neutral oxygen vacancies was 0.8 eV off."}, "notes": ["Charges from +3 to −1 were calculated, in a supercell of 48 atoms whose images lie 11.1 Å apart. There, at one mean-value k-point, away from Γ, VASP relaxed 16 defect structures with PBEsol, and then, with r²SCAN, the best at each charge that the defect held. A relaxation stops, often at its first step in the second functional, once it is predicted to gain under 4 meV more in the first or 8 meV in the second, and that gain is counted. One that runs out of steps may have up to 50 meV left. The size correction (after Kumagai and Oba) uses a static permittivity of 6.7 to 7.7 by axis.", "Only the nearest neighbours are listed, so longer bonds may be left out.", "The remaining notes are on the crystal's structure and ground state.", "The measured crystal that matches it was made under high pressure, and may be only metastable at normal pressure.", "A real form can lie above another if it is made at high pressure or temperature. DFT can also misrank two forms, as r²SCAN puts rutile above anatase, and hcp Co above bcc.", "The gap in r²SCAN is typically 20 to 30% too narrow, by our tests."], "caution": "Some of these results are doubtful; see the notes after them.", "values": {"stable_charges": null, "transition_levels": null, "formation_energy_with_fermi_level_at_valence_band_top_eV": null, "formation_energy_with_fermi_level_in_mid_gap_eV": null}, "structure": {"cell": {"a": 5.553, "c": 8.7}, "sites": [["Si", "4a", 0, 0, 0], ["S", "8d", 0.2177, 0.25, 0.125]], "relaxed_in": "r²SCAN", "starting_structure": "a measured one from the Crystallography Open Database"}, "ground_state": {"method": "r²SCAN", "program": "our DFT code", "energy_above_hull_meV_per_atom": 22, "magnetic_order": "none"}, "notes_on_the_results": {"notes": ["The band edges are HSE06's, by our DFT code, 4.2 eV apart. Aligned by the mean electrostatic potential, HSE06's valence-band top lies 0.46 eV below r²SCAN's, and its conduction-band bottom 0.19 eV above r²SCAN's, whose gap is 3.56 eV with the supercell's settings. Unless it is said below, a deep level stays put while those edges move, so its depth changes by that edge's shift.", "The defect's levels aren't settled, since at a charge of +2 the whole cell rearranged. Started from the same rearrangement, the perfect supercell gains nothing that matters in PBEsol, so the rearrangement is the defect's own, and reaches too far for this cell.", "The study goes on without counting those runs of the defect, so none of the numbers below is settled. As the Fermi level rises through the gap, the defect's charge goes from +3 to +1, then 0, then −1. (+3/+1) lies 0.36 eV above the valence-band top and 3.84 eV below the conduction-band bottom. It takes more than one electron at once (negative U), and there the charge +2 lies 0.17 eV higher. (+1/0) lies 0.47 eV above the valence-band top and 3.74 eV below the conduction-band bottom. (0/−1) lies 2.16 eV above the valence-band top and 2.04 eV below the conduction-band bottom. A missing state could only deepen the acceptor level.", "At a charge of −1, it has 2 Si at 2.15 Å, where S had 2 Si at 2.14 Å. At a charge of 0, with one unpaired electron and 73% of the atoms' spin on one P, it has 2 Si at 2.24 Å, where S had 2 Si at 2.14 Å. At a charge of +1, it has 2 Si at 2.33 to 2.41 Å and 1 S at 2.35 Å, where S had 2 Si at 2.14 Å, and lies 1.0 Å off the site. At a charge of +3, it has 2 S at 2.23 Å and 1 Si at 2.28 Å, where S had 2 Si at 2.14 Å (of which 1 Si is now 4.10 Å away), and lies 1.5 Å off the site, and one Si atom has moved 0.8 Å away from the defect's site.", "Formation energy, not settled: 1.27 eV with the Fermi level in mid-gap (0.08 eV at the valence-band top and −0.77 eV at the conduction-band bottom), under the conditions of growth that favour the defect most, with chemical potentials, counted from the elements at 0 K, of −0.11 eV for P and −0.98 eV for S, in equilibrium with solid SiP₂ from the Materials Project. Where the energy is below zero, the defect would form until it had moved the Fermi level.", "At a charge of −1 the defect can capture a hole from the valence-band top, which frees 2.16 eV. Its luminescence isn't settled, since its levels aren't, so these numbers are only for information. The atoms then move, by 1.4 amu^½ Å in mass-weighted distance, and give 0.40 eV to phonons, so the emission peaks at 1.76 eV. Of that relaxation, 0.12 eV is the correction for the cell's size, mostly for the ions' polarisation beyond it. The motion and its forces are only those within the cell. By the forces that set off that motion, the phonons' mean energy is 59 meV, and so the Huang–Rhys factor is 6.8. That makes the band 0.36 eV wide at half its height in the cold, and 0.40 eV at 300 K. The two states' parabolas cross 1.9 eV up, which is the classical barrier to capture without light. Any error in HSE06's gap passes into these energies.", "At a charge of +2 at least one starting structure didn't settle, or rearranged the whole cell, and is left out.", "These further numbers aren't settled. Another state at a charge of +2 isn't counted, since the whole cell rearranged. If it is counted, then by r²SCAN's own states, at +3, +2, +1, 0 and −1, (+3/+2) lies 0.16 eV above the valence-band top, and (+2/0) lies 0.52 eV above the valence-band top.", "The remaining notes are on the crystal's structure and ground state.", "The crystal lies 22 meV per atom above another structure of this formula, one built by analogy with a form of GeS₂, in space group P2_1/c, whose strongest bonds, judged by their lengths, form layers."]}, "run_times": {"this_property": ["Our DFT code, r²SCAN single point (6 atoms, 75 k-points): 5 s on 4 vCPUs (AMD EPYC).", "Our DFT code, HSE06 single point with band energies (6 atoms, 75 k-points, bands at 2 k-points): 17 s on 16 vCPUs (AMD EPYC).", "Our DFT code, r²SCAN single point with band energies (6 atoms, 128 k-points, bands at 4 k-points): 5 s on 4 vCPUs (AMD EPYC).", "Our DFT code, r²SCAN DFPT Γ-point phonons, permittivity and Born charges with their ground state (6 atoms, 75 k-points, further k-points of its own for the field's response): 19 s on 4 vCPUs (AMD EPYC).", "pydefect, finite-size charge corrections, 19 runs: 2 to 3 s each on 4 vCPUs (Intel Xeon), summing to 39 s.", "Its runs, timed or not, include those on the perfect crystal, and any on an element, but not those behind its hull of competing phases."]}}